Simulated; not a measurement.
{"formula": "PdAu3", "space_group": "I4/mmm", "property": "orbital make-up of the electronic states", "method": {"name": "r²SCAN, with Löwdin's projections of the states", "program": "our DFT code", "known_error": "In our tests on 61 crystals, our DFT code and VASP agreed within 0.05 eV on a centre and 1 point on a share nine times in ten, but another choice of orbitals often changes a share by 10 to 60% of itself, and typically moves a centre by 0.1 eV, or by 0.3 for an early metal's d and 0.7 for a metal's p."}, "notes": ["Our DFT code projects the states on free atoms' orbitals, made orthogonal by Löwdin's method, and our own script averages over energy, so counts and shares are approximate.", "A shell's centre is the mean energy of the middle 80% of its filled states, over all its element's atoms, and its marks are the means around their 10% and 90% points. Its count includes its share of the bonds, so a formally empty shell has one too.", "Energies are from the Fermi level, and states are counted down to −12 eV. A shell may have gaps between its marks, so its centre is a mean and needn't be a level. Weight in a distant band can pull a mark far out, and the centre too.", "Densities of states are of both spins, and are converged to about 5%, except beside narrow peaks and in dips. Those at the Fermi level are averaged over about 0.1 eV, so beside a steep edge they take in its tail.", "These states are calculated without spin–orbit coupling, which would split Au 5d."], "caution": "Some of these results are doubtful; see the notes after them.", "values": {"filled_shells": {"Pd 4d": {"electrons_per_atom": 9.5, "centre_eV": -2.1, "lower_mark_eV": -4.9, "upper_mark_eV": -0.9}, "Au 5d": {"electrons_per_atom": 9.8, "centre_eV": -4.11, "lower_mark_eV": -6.0, "upper_mark_eV": -1.8}}, "states_at_the_fermi_level_per_eV_per_atom": 0.3, "mean_states_per_eV_per_atom_in_ranges_from_the_fermi_level": {"−1.5 to 0 eV": 1.07, "−0.3 to 0 eV": 0.32, "0 to 0.3 eV": 0.27, "0 to 1.5 eV": 0.26}, "shares_at_the_fermi_level_percent": {"Au 5d": 25, "Pd 4d": 24, "the rest": 51}, "states_at_the_fermi_level_per_eV_per_atom_of_its_element": {"Pd 4d": 0.28, "Au 5d": 0.1}}, "structure": {"cell": {"a": 4.129, "c": 7.894}, "sites": [["Pd", "2a", 0, 0, 0], ["Au", "2b", 0, 0, 0.5], ["Au", "4d", 0, 0.5, 0.25]], "relaxed_in": "r²SCAN", "starting_structure": "a calculated one from the Materials Project"}, "ground_state": {"method": "r²SCAN", "program": "our DFT code", "energy_above_hull_meV_per_atom": 0, "magnetic_order": "none"}, "notes_on_the_results": {"notes": ["Within 1.5 eV of the Fermi level the density of states, per eV and atom and averaged over about 0.1 eV, is highest (2.28) at −1.05 eV. Within 1.5 eV of the Fermi level it is lowest (0.24) at +0.50 eV.", "The rest of the states lies in shells that aren't named, such as most elements' outer s, or in no orbital, as between the atoms. At the Fermi level it is so large that the named shells are a poor description. Most metals' empty p shells aren't projected on, so their neighbours' counts and shares take in part of that weight."]}, "run_times": {"this_property": ["Our DFT code, r²SCAN single point with density of states (4 atoms, 10×10×10 k-mesh, 18×18×18 k-mesh for the density of states): 25 s on 4 vCPUs (AMD EPYC)."]}}